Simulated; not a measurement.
{"formula": "Li2UO3", "space_group": "Cmmm", "property": "relaxed structure and formation energy", "method": {"name": "r²SCAN+U (U = 1 eV on uranium)", "program": "dft", "known_error": "On oxides and halides of Ce and uranium in our tests, it missed measured formation enthalpies by 0.04 eV per atom on average."}, "notes": ["A learned potential took the relaxation's first steps, and DFT finished it. No distortion of lower symmetry was looked for, except any that an order of spins or orbitals brings, so the crystal may be unstable against one.", "The values with spin–orbit coupling rest on a further run, with no atom moved and the spins started along c. All the others leave it out.", "The hull is built from a list of measured and predicted phases of these elements, in the same method. Most of those were relaxed by a learned potential and then loosely by DFT, which in a few left the potential's cell as it was.", "The energies of the metals with a U, and of O₂, F₂ and Cl₂, each have a shift that is fitted to measured formation enthalpies.", "A label such as O1 counts that element's sites, in the structure's order.", "The formation energy is relative to bcc Li, uranium's fitted energy and O₂'s fitted energy.", "Our list of phases has no other structure of this formula, so none was compared.", "The moments on uranium are the spins alone, without the orbital moment, which opposes the spin and is usually as large or larger. The real moments on uranium, and their order, may be quite different, or they may vanish.", "Uranium has no stable isotope, so this crystal is radioactive.", "Its gap is called direct or indirect in the zone of the magnetic cell, which is twice as large as the crystal's primitive cell and folds its bands.", "The formation energy isn't corrected for spin–orbit coupling.", "In our tests on UO₂, CeO₂ and CeF₃, the gap in r²SCAN+U was about 1 to 3 eV too narrow (against the measured gaps in Chen and Kaltsoyannis, J. Phys. Chem. C 126, 11426, 2022; Lukens et al., Chemical Science, 2023; and Itoh et al., Journal of Luminescence, 2009).", "With spin–orbit coupling a gap in r²SCAN+U is usually too narrow, so it needn't be nearer the real one than the gap without.", "r²SCAN+U can choose the wrong magnetic order, or give one to a crystal that really has none."], "caution": "Some of these results are doubtful; see the notes after them.", "structure": {"cell": {"a": 4.483, "b": 9.587, "c": 3.574}, "sites": [["Li", "4i", 0, 0.1589, 0], ["U", "2c", 0.5, 0, 0.5], ["O", "2d", 0, 0, 0.5], ["O", "4i", 0, 0.3554, 0]], "relaxed_in": "r²SCAN+U (U = 1 eV on uranium)", "before_relaxation": {"source": "a calculated one from the Alexandria database", "space_group": "Cmmm", "cell": {"a": 4.48, "b": 9.74, "c": 3.525}, "sites": [["Li", "4i", 0, 0.1572, 0], ["U", "2c", 0.5, 0, 0.5], ["O", "2d", 0, 0, 0.5], ["O", "4i", 0, 0.3562, 0]]}}, "values": {"formation_energy_eV_per_atom": -2.826, "energy_above_hull_meV_per_atom": 38, "band_gap_eV": 1.75, "gap_is_direct": false, "least_direct_gap_eV": 1.76, "density_g_per_cm3": 6.48, "volume_Å3_per_atom": 12.8, "magnetic_order": "antiferromagnetic", "kind_of_order_is_decided_in_this_method": true, "net_moment_μB_per_formula_unit": 0.0, "band_gap_with_spin_orbit_eV": 1.57, "dimensions_of_bonding": 3, "is_polar": false, "nearest_neighbours_Å": {"Li–O": 1.88, "U–O": 2.24}, "neighbours": {"Li": "5 O (1 at 1.88, 2 at 2.25 and 2 at 2.35 Å) [LiO₅ trigonal bipyramid]", "U": "6 O (2 at 2.24 and 4 at 2.26 Å) [UO₆ octahedron, angles 76 to 104°]", "O1": "2 U at 2.24 Å and 4 Li at 2.35 Å", "O2": "3 Li (1 at 1.88 and 2 at 2.25 Å) and 2 U at 2.26 Å"}, "shortest_distances_of_other_pairs_Å": {"Li–Li": 2.84, "Li–U": 3.25, "U–U": 3.57}, "lowest_mixture_of_other_formulas": [{"formula": "Li2O", "space_group": "Fm-3m", "share_of_atoms": 0.5, "formation_energy_eV_per_atom": -2.031, "structure_is_from": "the Materials Project"}, {"formula": "UO2", "space_group": "Cmce", "share_of_atoms": 0.5, "formation_energy_eV_per_atom": -3.696, "structure_is_from": "our own calculations"}], "energy_above_that_mixture_meV_per_atom": 38}, "notes_on_the_results": {"notes": ["Through its 5 O, Li shares edges with 3 Li and 4 U, and corners with 6 Li (Li–O–Li 99 to 180°) and 2 U. Through its 6 O, U shares edges with 8 Li and 2 U, and corners with 4 Li and 2 U (U–O–U 180°).", "The relaxed crystal is itself among the listed phases, one from Alexandria.", "An order of the f orbitals strains the crystal by up to 0.4%, which is averaged out in the structure that is given.", "Occupations of the f shells' natural orbitals, out of 1 for each spin, with U = 1 eV on uranium: U, majority 0.99, 0.98, 0.16, 0.14, 0.08, 0.06, 0.04 and minority 0.11, 0.10, 0.08, 0.05, 0.04, 0.03, 0.00. These 5f orbitals are found without spin–orbit coupling, which would mix them, so the real states are combinations of them.", "The electrons with a U may settle in several states, and this is the lowest that a search found in this cell. The orbitals with a U have less symmetry than the starting structure, and the atoms were free to follow."]}, "run_times": {"relaxation_and_ground_state": ["The learned potential PET-OMat, first guess at the structure, which DFT may not use (6 atoms): 8 s on 4 vCPUs (Intel Xeon).", "r²SCAN+U single point, 18 runs: from 4 s (6 atoms, 72 k-points, light settings) to 46 s (24 atoms, 24 k-points, spin-polarised, light settings) on 4 vCPUs, summing to 4.4 min.", "r²SCAN+U search for the lowest filling of the orbitals, 3 runs (spin-polarised, light settings): from 6 s (12 atoms, 16 k-points) to 39 s (6 atoms, 36 k-points) on 4 vCPUs (AMD EPYC), summing to 81 s.", "r²SCAN+U relaxation, 3 runs (6 atoms, 120 k-points, spin-polarised): from 24 s (4 steps) to 42 s (7 steps) on 4 vCPUs (AMD EPYC), summing to 1.8 min.", "r²SCAN+U relaxation, 3 runs (spin-polarised): from 29 s (6 atoms, 576 k-points, 2 steps) to 63 s (12 atoms, 288 k-points, 3 steps) on 16 vCPUs, summing to 2.2 min.", "r²SCAN+U single point with band energies, 2 runs (12 atoms, 288 k-points, spin-polarised): 31 s (bands at 47 k-points) and 39 s (bands at 200 k-points) on 16 vCPUs (AMD EPYC).", "r²SCAN+U single point with band energies (12 atoms, 36 k-points, bands at 11 k-points, spin-polarised): 13 s on 4 vCPUs (AMD EPYC).", "r²SCAN+U+SOC single point with band energies, 2 runs (12 atoms, 36 k-points): 47 s (bands at 11 k-points) and 3.2 min (with a search for the band edges over many further k-points) on 16 vCPUs (AMD EPYC).", "Together these used 2.5 vCPU-hours."]}}